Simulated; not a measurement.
{"material": "amorphous Ca₀.₉Hf₀.₁O₁.₁ on 4H-SiC", "family": "amorphous insulators on GaN and silicon carbide", "design": {"channel": "4H-SiC", "host": "Ca", "guest": "Hf", "share": 0.1, "nitrogen": 0}, "what": "one cell of amorphous Ca₀.₉Hf₀.₁O₁.₁", "formula": "Ca47Hf5O57", "method": "Quenched from the melt with the learned potential PET-MAD, which also gave the vibrations, and relaxed with its cell in r²SCAN (our DFT code). The gap with vibrations is from one snapshot, so its difference from the gap at rest is noisy. A gap is at Γ. It passes over one filled level for every 20 anions, and up to as many empty ones that are spread over fewer than ten atoms. Our DFT code is version 0.2.0, and VASP is version 6.6.1, in our patched build r10. PET-MAD gives forces in two ways, as the gradient of its energy and by a quicker direct prediction, which needn't agree with it. This cell was quenched with the gradient, and the glasses in the method's own check against measurements with the direct forces. The optical permittivity is from r²SCAN in VASP.", "check_against_measurements": {"summary": "Barriers for holes were compared with 18 photoemission values from three groups, mostly of simple oxides on GaN. A change of insulator within one group's values was 0.63 eV off, against 1.03 eV for predicting no change, but among the metal oxides alone it was hardly better than predicting no change. Barriers for electrons failed the same check (1.6 eV off, no better than no change), and oxynitrides, the interface's own dipole and the other properties are unchecked.", "properties": {"barrier for holes": {"bar": "missed, with an error in a change of 0.63 eV, where 0.5 was allowed and predicting no change gives 1.03", "least_change_taken_as_resolved": "0.65 eV"}}, "failed": {"barrier for electrons": "an error in a change of 1.63 eV, against a bar of 0.50 and 1.60 for predicting no change"}}, "known_limit": "Against 12 measured cases on GaN and SiC, ten of this method's conduction edges were within about 0.8 eV, as often high as low. MgO's was about 3 eV too low, and that of an oxide of Al and Ti 1.5 eV too high. So a change in the barrier for electrons between insulators was no better than predicting none.", "caveats": ["By our own rule, a cell is partly crystallised if its cations' strongest Bragg peak is over half a perfect crystal's. Glassy ones have 0.15 to 0.4 of it, and some lie between.", "The hybrid's gaps of these glasses can miss those of real films by about 2 eV either way. Silica's is 9.9 eV against a measured 8.9 (Afanas'ev and Stesmans, 2000), and MgO's barriers on GaN are 2.3 eV for holes and 0.1 for electrons, against a measured 1.2 and 2.8 (Supardan and colleagues, 2019)."], "quench_ps": 13.8, "partly_crystallised": false, "density_g_cm3": 3.6, "optical_permittivity_zz": 3.347, "gap_ev": {"r2scan": 3.295, "hse06": 4.244, "dielectric_dependent_pbe0": 5.391, "dielectric_dependent_pbe0_with_vibrations": 5.373}, "cations": {"Ca": {"anions_around": 5.319, "median_bond_angstrom": 2.346}, "Hf": {"anions_around": 5.4, "median_bond_angstrom": 2.065}}, "largest_force_left_ev_angstrom": 0.053, "structure_from_learned_potential": {"lattice_angstrom": [[11.939, 0.0, 0.0], [0.0, 11.939, 0.0], [0.0, 0.0, 11.939]], "sites_fractional": [["Ca", 0.5664, 0.951, 0.3111], ["Ca", 0.7236, 0.7858, 0.8], ["Ca", 0.5191, 0.46, 0.4507], ["O", 0.4058, 0.03, 0.2623], ["Ca", 0.7115, 0.0032, 0.6016], ["O", 0.3816, 0.6158, 0.8264], ["Ca", 0.5081, 0.2737, 0.7661], ["O", 0.9588, 0.9825, 0.0333], ["O", 0.037, 0.2752, 0.1135], ["O", 0.8846, 0.1819, 0.9037], ["O", 0.1216, 0.034, 0.8119], ["Ca", 0.8718, 0.3238, 0.0432], ["O", 0.0967, 0.2894, 0.4738], ["O", 0.3248, 0.3131, 0.7194], ["O", 0.8644, 0.6865, 0.9526], ["O", 0.72, 0.9296, 0.9332], ["Ca", 0.8917, 0.5694, 0.552], ["O", 0.2555, 0.8047, 0.2902], ["Ca", 0.0903, 0.9307, 0.1554], ["Ca", 0.1559, 0.6821, 0.6115], ["Ca", 0.4174, 0.7713, 0.7015], ["Ca", 0.2733, 0.2651, 0.5431], ["O", 0.5235, 0.4122, 0.8992], ["Ca", 0.08, 0.1455, 0.9828], ["O", 0.1575, 0.4955, 0.2353], ["O", 0.4257, 0.5713, 0.3013], ["Hf", 0.5789, 0.6398, 0.2458], ["Ca", 0.1178, 0.4306, 0.0449], ["Ca", 0.7982, 0.8253, 0.3193], ["O", 0.2295, 0.7578, 0.0231], ["O", 0.84, 0.9483, 0.4677], ["Ca", 0.4578, 0.0045, 0.5932], ["O", 0.3687, 0.9691, 0.7623], ["O", 0.7209, 0.7102, 0.1551], ["Ca", 0.2514, 0.9157, 0.9067], ["O", 0.2204, 0.0242, 0.0597], ["Ca", 0.2716, 0.9804, 0.39], ["O", 0.9814, 0.6955, 0.6665], ["Ca", 0.0712, 0.2151, 0.2801], ["O", 0.3242, 0.844, 0.5431], ["Ca", 0.9786, 0.5777, 0.2717], ["Ca", 0.3914, 0.7224, 0.4225], ["O", 0.7235, 0.9715, 0.2068], ["O", 0.358, 0.3439, 0.3994], ["Hf", 0.7589, 0.5814, 0.0307], ["O", 0.2188, 0.5047, 0.6103], ["Ca", 0.3923, 0.4942, 0.6792], ["Ca", 0.5337, 0.0136, 0.8502], ["Hf", 0.9124, 0.8248, 0.5828], ["O", 0.9541, 0.4039, 0.6575], ["O", 0.5736, 0.3948, 0.6352], ["O", 0.5872, 0.1222, 0.6916], ["Ca", 0.2772, 0.1478, 0.7984], ["Ca", 0.3878, 0.1064, 0.0788], ["O", 0.1037, 0.5412, 0.8732], ["O", 0.7558, 0.6268, 0.6867], ["O", 0.9078, 0.203, 0.3716], ["O", 0.8297, 0.2113, 0.5942], ["O", 0.2168, 0.7664, 0.7783], ["O", 0.1004, 0.0266, 0.3198], ["O", 0.8657, 0.4959, 0.1367], ["Ca", 0.7834, 0.0694, 0.0467], ["Ca", 0.9877, 0.0537, 0.4658], ["Ca", 0.3504, 0.3474, 0.9482], ["O", 0.1762, 0.2936, 0.9079], ["Ca", 0.9324, 0.0023, 0.8426], ["Ca", 0.1691, 0.4737, 0.4321], ["Ca", 0.6454, 0.2401, 0.5466], ["O", 0.7914, 0.4528, 0.9052], ["O", 0.6362, 0.6579, 0.9245], ["O", 0.8962, 0.4431, 0.4085], ["Hf", 0.9342, 0.3132, 0.5024], ["O", 0.4604, 0.9419, 0.0081], ["O", 0.0615, 0.8889, 0.5404], ["Ca", 0.4799, 0.5806, 0.9891], ["Ca", 0.6044, 0.8293, 0.0437], ["Ca", 0.644, 0.5143, 0.782], ["Ca", 0.2042, 0.943, 0.657], ["O", 0.8428, 0.9086, 0.7061], ["O", 0.6578, 0.5576, 0.3707], ["O", 0.8309, 0.726, 0.4745], ["Ca", 0.4696, 0.2062, 0.3264], ["O", 0.2945, 0.5194, 0.0299], ["O", 0.969, 0.7798, 0.2291], ["O", 0.6185, 0.508, 0.1268], ["O", 0.2878, 0.0858, 0.5502], ["O", 0.6266, 0.3028, 0.3702], ["Ca", 0.1367, 0.399, 0.7461], ["Ca", 0.3532, 0.8735, 0.1404], ["Ca", 0.8397, 0.2954, 0.7668], ["Ca", 0.5887, 0.3298, 0.0601], ["O", 0.0732, 0.6304, 0.4405], ["O", 0.426, 0.2837, 0.1419], ["O", 0.5907, 0.856, 0.6626], ["O", 0.5911, 0.0755, 0.4464], ["O", 0.5732, 0.7733, 0.3583], ["O", 0.4335, 0.175, 0.9088], ["Ca", 0.7437, 0.1421, 0.3087], ["Ca", 0.3404, 0.4204, 0.229], ["O", 0.4685, 0.6256, 0.5681], ["Hf", 0.2325, 0.6467, 0.8967], ["Ca", 0.2723, 0.6471, 0.1781], ["Ca", 0.0876, 0.7993, 0.3719], ["Ca", 0.866, 0.8248, 0.0716], ["Ca", 0.7467, 0.4174, 0.2815], ["Ca", 0.9238, 0.5867, 0.809], ["Ca", 0.6452, 0.6971, 0.5355], ["O", 0.4694, 0.719, 0.1318], ["O", 0.7356, 0.2381, 0.1375]]}, "structure_after_r2scan": {"lattice_angstrom": [[12.076, 0.192, -0.166], [0.192, 12.025, -0.061], [-0.166, -0.061, 11.719]], "sites_fractional": [["Ca", 0.5685, 0.9514, 0.3114], ["Ca", 0.7261, 0.7813, 0.802], ["Ca", 0.5228, 0.4599, 0.4511], ["O", 0.4062, 0.0316, 0.2659], ["Ca", 0.7075, 0.9968, 0.6045], ["O", 0.3786, 0.6171, 0.8251], ["Ca", 0.5098, 0.2713, 0.7688], ["O", 0.9569, 0.9765, 0.0272], ["O", 0.0428, 0.2792, 0.115], ["O", 0.8902, 0.1812, 0.9043], ["O", 0.1279, 0.038, 0.809], ["Ca", 0.8729, 0.3218, 0.0473], ["O", 0.0985, 0.29, 0.4726], ["O", 0.3268, 0.3176, 0.724], ["O", 0.8573, 0.6834, 0.9522], ["O", 0.7094, 0.9251, 0.937], ["Ca", 0.8813, 0.5713, 0.5486], ["O", 0.2552, 0.8056, 0.2898], ["Ca", 0.0923, 0.9234, 0.1478], ["Ca", 0.1441, 0.6776, 0.6164], ["Ca", 0.4191, 0.7711, 0.7022], ["Ca", 0.2759, 0.2715, 0.5418], ["O", 0.5232, 0.4099, 0.9014], ["Ca", 0.0856, 0.1509, 0.9797], ["O", 0.1584, 0.505, 0.232], ["O", 0.4299, 0.5698, 0.299], ["Hf", 0.5791, 0.6389, 0.2474], ["Ca", 0.1182, 0.4339, 0.0442], ["Ca", 0.7988, 0.827, 0.317], ["O", 0.2272, 0.7624, 0.0241], ["O", 0.8414, 0.9509, 0.468], ["Ca", 0.4571, 0.0033, 0.5939], ["O", 0.372, 0.9654, 0.7622], ["O", 0.7189, 0.709, 0.1583], ["Ca", 0.2591, 0.9181, 0.9072], ["O", 0.219, 0.0253, 0.0637], ["Ca", 0.2735, 0.9838, 0.3905], ["O", 0.9729, 0.692, 0.6685], ["Ca", 0.0713, 0.2061, 0.2812], ["O", 0.3342, 0.8549, 0.5374], ["Ca", 0.9764, 0.587, 0.2658], ["Ca", 0.3915, 0.7229, 0.4215], ["O", 0.7222, 0.972, 0.2051], ["O", 0.365, 0.3437, 0.4018], ["Hf", 0.7569, 0.5802, 0.0312], ["O", 0.217, 0.5035, 0.6059], ["Ca", 0.3905, 0.4943, 0.6771], ["Ca", 0.5338, 0.0107, 0.8534], ["Hf", 0.9112, 0.8254, 0.5828], ["O", 0.957, 0.4064, 0.6586], ["O", 0.5709, 0.3899, 0.6365], ["O", 0.5882, 0.1185, 0.6939], ["Ca", 0.2806, 0.1466, 0.787], ["Ca", 0.3841, 0.1069, 0.0798], ["O", 0.1059, 0.5478, 0.8685], ["O", 0.7517, 0.6179, 0.6873], ["O", 0.9108, 0.2017, 0.3703], ["O", 0.8356, 0.2155, 0.5939], ["O", 0.2171, 0.7702, 0.7752], ["O", 0.0978, 0.0183, 0.3225], ["O", 0.8652, 0.4945, 0.1386], ["Ca", 0.7842, 0.0677, 0.0409], ["Ca", 0.9861, 0.0518, 0.4696], ["Ca", 0.3498, 0.3466, 0.9429], ["O", 0.1751, 0.2963, 0.907], ["Ca", 0.9453, 0.0048, 0.8369], ["Ca", 0.1542, 0.4752, 0.4284], ["Ca", 0.6489, 0.2371, 0.5493], ["O", 0.7929, 0.4514, 0.9041], ["O", 0.6312, 0.6563, 0.9234], ["O", 0.9028, 0.4439, 0.4065], ["Hf", 0.9379, 0.3137, 0.5022], ["O", 0.453, 0.9399, 0.0086], ["O", 0.0605, 0.8832, 0.5472], ["Ca", 0.4791, 0.5777, 0.9884], ["Ca", 0.5985, 0.825, 0.0435], ["Ca", 0.6411, 0.5115, 0.7804], ["Ca", 0.2082, 0.9402, 0.6552], ["O", 0.8433, 0.9056, 0.7108], ["O", 0.6598, 0.5575, 0.3775], ["O", 0.8203, 0.7312, 0.4775], ["Ca", 0.4748, 0.2068, 0.3277], ["O", 0.2946, 0.5219, 0.0268], ["O", 0.9665, 0.7818, 0.2273], ["O", 0.6225, 0.5068, 0.1283], ["O", 0.2864, 0.092, 0.5584], ["O", 0.6314, 0.3021, 0.369], ["Ca", 0.1391, 0.4019, 0.7441], ["Ca", 0.3535, 0.8741, 0.1449], ["Ca", 0.8465, 0.2991, 0.768], ["Ca", 0.5866, 0.3285, 0.0666], ["O", 0.0653, 0.6372, 0.439], ["O", 0.4256, 0.2831, 0.143], ["O", 0.5915, 0.8545, 0.6632], ["O", 0.5949, 0.0767, 0.4462], ["O", 0.5673, 0.7741, 0.3586], ["O", 0.4323, 0.1724, 0.908], ["Ca", 0.746, 0.1408, 0.3095], ["Ca", 0.3392, 0.4212, 0.2313], ["O", 0.4688, 0.625, 0.5705], ["Hf", 0.2321, 0.6502, 0.8963], ["Ca", 0.2744, 0.6485, 0.1775], ["Ca", 0.0901, 0.8049, 0.3708], ["Ca", 0.859, 0.8269, 0.0677], ["Ca", 0.7494, 0.4179, 0.2839], ["Ca", 0.9205, 0.5807, 0.8084], ["Ca", 0.6415, 0.6976, 0.5366], ["O", 0.4682, 0.7175, 0.1305], ["O", 0.739, 0.2354, 0.1352]]}, "run_times": ["r²SCAN and HSE06 on the channel's crystal in our DFT code (8 atoms): 8 s on 16 vCPUs (Intel Xeon).", "melt and quench of the insulator on the channel with PET-MAD, 10 runs (283 atoms): 723 to 1,580 s each on 16 vCPUs (AMD EPYC, Intel Xeon).", "r²SCAN relaxation of the stack in our DFT code, 10 runs (379 atoms): 249 to 815 s each on 16 vCPUs (AMD EPYC, Intel Xeon).", "melt, quench and vibrations of the glass with PET-MAD, on its energy's gradient, 6 runs (109 atoms): 3,673 to 3,803 s each on 4 vCPUs (AMD EPYC).", "r²SCAN relaxation of the glass in our DFT code, 6 runs (109 atoms): 80 to 2,000 s each on 16 vCPUs (AMD EPYC, Intel Xeon).", "levels of the glass in our DFT code, once with HSE06 and twice with dielectric-dependent PBE0, 6 runs (109 atoms): 350 to 1,003 s each on 16 vCPUs (AMD EPYC, Intel Xeon)."]}